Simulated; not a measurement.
{"formula": "GdAuPb", "space_group": "F-43m", "property": "band gap", "method": {"name": "HSE06, without phonons or spin–orbit coupling", "program": "dft", "known_error": "In our tests HSE06 closed several narrow gaps, of up to 0.3 eV, and an optical one of 0.75 eV. A zero can also be false where the real crystal has a lower symmetry."}, "notes": ["The remaining notes are on the crystal's structure and ground state.", "r²SCAN can choose the wrong magnetic order in a metal."], "structure": {"cell": {"a": 6.841}, "sites": [["Gd", "4a", 0, 0, 0], ["Au", "4c", 0.25, 0.25, 0.25], ["Pb", "4b", 0.5, 0.5, 0.5]], "relaxed_in": "r²SCAN", "starting_structure": "a measured one from the Crystallography Open Database"}, "values": {"band_gap_eV": 0.0}, "ground_state": {"method": "r²SCAN", "program": "dft", "energy_above_hull_meV_per_atom": 0, "band_gap_eV": 0.0, "band_gap_with_spin_orbit_eV": 0.0, "magnetic_order": "antiferromagnetic"}, "notes_on_the_results": {"notes": ["The bands touch, cross or nearly do, so any gap is under 0.05 eV.", "The band edges aren't followed once the gap has closed, so how far the bands overlap or have crossed is unknown.", "The remaining notes are on the crystal's structure and ground state.", "Spin–orbit coupling takes the ground state's density of states at the Fermi level from 0.02 to 0.06 per eV per atom."]}, "run_times": {"this_property": ["HSE06 single point with band energies, 2 runs (6 atoms, 108 k-points, bands at 2 k-points, spin-polarised): 1.7 to 2.0 min each on 16 vCPUs (AMD EPYC).", "PBEsol+U single point, 2 runs (6 atoms, 25 k-points, spin-polarised): 5 s each on 4 vCPUs (AMD EPYC).", "PBEsol+U search for the lowest filling of the orbitals (6 atoms, 25 k-points, spin-polarised, light settings): 7 s on 4 vCPUs (AMD EPYC).", "Together these used 61 vCPU-minutes."]}}